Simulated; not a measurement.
{"formula": "ZnMnF4", "space_group": "Cc", "property": "magnetic ordering temperature, exchange couplings and magnons", "method": {"name": "r²SCAN+U (U = 1.7 eV on Mn) fit to collinear orders' energies, with a classical Monte Carlo", "program": "The DFT code and UppASD 6.0.2", "known_error": "On oxides and fluorides with a U it was mostly too low, and came within a quarter of the measured ordering temperature for 7 of 9 in our first test but only 1 of 11 in a second, where it gave 0.1 to 2 times the measured one, and it was far too high for a ferromagnetic iodide."}, "notes": ["These values belong to the calculated collinear order, which may well not be the real one, and another order would have others.", "The couplings are from the energies of collinear orders, with the relaxed crystal held. 21 runs were made, in cells of up to 24 atoms. The k-meshes have 36 to 72 points.", "The model leaves out anisotropy, which can hold a collinear order against a small gain.", "The Curie–Weiss temperature is much rougher than an ordering temperature, and can have the wrong sign where couplings compete.", "A coupling's neighbours are the number of such pairs that an atom of its first site has, on average.", "With the same couplings, quantum spins S would have mean-field and Curie–Weiss temperatures (S + 1)/S times as large as these classical ones.", "With a U the couplings and magnons may still be too strong. Classical spins order too low, which can hide that in the temperature.", "The remaining notes are on the crystal's structure and ground state.", "In our tests on five chlorides and bromides, the gap in r²SCAN with a U was up to 1.5 eV too narrow. We have tested no fluoride, whose gap may be several eV too narrow.", "r²SCAN+U can choose the wrong magnetic order, or give one to a crystal that really has none."], "caution": "Some of these results are doubtful; see the notes after them.", "structure": {"cell": {"a": 11.104, "b": 5.285, "c": 5.126, "beta": 112.26}, "sites": [["Zn", "4a", 0, 0.2049, 0], ["Mn", "4a", 0.2447, 0.2375, 0.7686], ["F", "4a", 0.12, 0.0572, 0.3917], ["F", "4a", 0.1421, 0.4306, 0.9992], ["F", "4a", 0.3678, 0.0923, 0.5631], ["F", "4a", 0.3992, 0.405, 0.0909]], "relaxed_in": "r²SCAN+U (U = 1.7 eV on Mn)", "starting_structure": "a calculated one from the Materials Project"}, "values": {"neel_temperature_K": null, "mean_field_temperature_K": null, "curie_weiss_temperature_K": -17, "model_keeps_the_order": false, "magnon_bandwidth_meV": null, "mean_spins_with_what_they_induce_μB": {"Mn": 5.0}, "chief_couplings": [{"pair": "Mn–Mn", "distance_Å": 3.59, "neighbours": 2, "spins": "opposed", "J_meV": -1.14}, {"pair": "Mn–Mn", "distance_Å": 3.78, "neighbours": 2, "spins": "opposed", "J_meV": -0.85}, {"pair": "Mn–Mn", "distance_Å": 5.13, "neighbours": 2, "spins": "parallel", "J_meV": -0.01}, {"pair": "Mn–Mn", "distance_Å": 5.16, "neighbours": 2, "spins": "opposed", "J_meV": 0.01}, {"pair": "Mn–Mn", "distance_Å": 5.28, "neighbours": 2, "spins": "parallel", "J_meV": -0.06}, {"pair": "Mn–Mn", "distance_Å": 6.15, "neighbours": 2, "spins": "parallel", "J_meV": -0.01}, {"pair": "Mn–Mn", "distance_Å": 6.15, "neighbours": 2, "spins": "parallel", "J_meV": 0.0}, {"pair": "Mn–Mn", "distance_Å": 6.52, "neighbours": 2, "spins": "parallel", "J_meV": -0.05}, {"pair": "Mn–Mn", "distance_Å": 6.52, "neighbours": 2, "spins": "parallel", "J_meV": -0.03}, {"pair": "Mn–Mn", "distance_Å": 6.94, "neighbours": 2, "spins": "opposed", "J_meV": -0.02}, {"pair": "Mn–Mn", "distance_Å": 7.36, "neighbours": 2, "spins": "parallel", "J_meV": 0.0}]}, "measured": ["Measured on Mn0.5Zn0.5F2 (alloy, rutile, P42/mnm): Curie-Weiss temperature -49.5 K (Curie-Weiss fit 76-295 K, magnetic susceptibility)."], "ground_state": {"method": "r²SCAN+U", "program": "dft", "energy_above_hull_meV_per_atom": 49, "magnetic_order": "antiferromagnetic"}, "notes_on_the_results": {"notes": ["They are fitted to E = −Σ J e·e over pairs of unit vectors, so a positive J favours parallel spins. There are 11 couplings, out to 7.4 Å, which take in those of longer bonds. The fit has no separate term for 2 bonds within that reach, the shortest at 7.29 Å, so their couplings are either missing or taken in by others. The fit misses the energies by 0.00 meV per spin, where those energies span 4.2 meV per spin. One of the orders lies 0.15 meV per spin below the calculated order.", "All of one atom's couplings add up to: Mn +3.70 meV. In such a sum each counts as positive where it favours this order. In the model, parallel spins lie 4.0 meV per spin above this order, with the structure held.", "Cooled in UppASD, the model ends in another collinear order, 0.15 meV per spin below this order. That gain is 7.5% of the cooled state's energy. In that state the Mn–Mn pairs at 6.52 Å that are parallel in this order have a mean cosine of −1.00, and the Mn–Mn pairs at 6.94 Å that are opposed in this order have a mean cosine of +1.00.", "In a classical Monte Carlo (UppASD) the cooled state orders at 8.9 K, against 15 K in mean field. Since that state isn't the collinear order that was calculated, neither of its temperatures is given as a value.", "The remaining notes are on the crystal's structure and ground state.", "The crystal's relaxation began in space group P1 with 12 atoms in the primitive cell, and ended within 0.03 Å of the higher symmetry of space group Cc.", "Another structure of this formula, one from Alexandria in space group P2_1/c, lies 46 meV per atom below the crystal."]}, "run_times": {"this_property": ["r²SCAN+U single point, 2 runs (12 atoms, 72 k-points, spin-polarised): 26 s each on 4 vCPUs (Intel Xeon).", "r²SCAN+U single point, 19 runs (24 atoms, spin-polarised): from 7 s to 27 s (both of those: 40 k-points) on 16 vCPUs, summing to 4.8 min.", "UppASD, classical Heisenberg Monte Carlo temperature scan with the model's ground state (2 spins and 22 couplings per cell, supercells of some thousands of spins): 24 s on 16 vCPUs (Intel Xeon).", "Together these used 86 vCPU-minutes."]}}